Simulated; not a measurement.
{"material": "amorphous SiO₂/largely crystalline HfO₂ with an oxide layer of 75% Mo and 25% Ti", "family": "dipole layers between amorphous silica and largely crystalline hafnia", "design": {"dopant": "Mo", "codopant": "Ti", "share": 25}, "added_cations_1e14_per_cm2": {"Mo": 5.44, "Ti": 1.81}, "method": "Learned potentials made this structure. NEP89 quenched the two films, and PET-MAD relaxed them, and then, with every mass set to 25 u, melted the middle of the stack at 5000 K, held it at 3200 K for 4.5 ps, cooled it to 1400 K in 9 ps and then to 100 K, and relaxed it. r²SCAN at 500 eV (PAW, Γ point, dipole correction) then relaxed it for up to 12 steps, towards 0.12 eV/Å. Atoms tagged 0 stayed where the potentials put them, and those tagged 2 moved as one body. The undoped stacks' and crystalline oxides' values were calculated beforehand in the DFT code, with the same PAW files. A threshold shift is the vacuum step of a blank, which is the same stack with a layer of HfO₂, less this stack's.", "check_against_measurements": "This method missed its check: for six elements, differences between mean shifts were 0.32 V off, where 0.25 was allowed and predicting no change gives 0.44. That supports a large change's direction, and not its size. The other quantities are unchecked. No measured shift was compared for Mo. Measured with Ti alone, in other stacks: about +0.25 V for 1 nm of its oxide (Maeng et al., Applied Physics Letters 96, 082905, 2010).", "limits": "There is no silicon channel, gate metal or fixed charge, and the layer was put at the interface by hand. The potentials have no explicit long-range electrostatics. PET-MAD's energies favour large dipoles more than r²SCAN's do, so it probably exaggerates differences between layers. The slab's free faces can set its gap. The melt's height is fixed by an assumed volume for each oxide, which the added thickness mostly repeats.", "note": "This is one small glass. Its step scatters from glass to glass by 0.6 to 1.2 V, depending on the layer, so only the mean of many is a prediction. A state's shares are as the DFT code divides it among the atoms, and another division would give other shares.", "zero_of_the_shifts": "The blank only adds HfO₂ to HfO₂, which should shift nothing, yet its vacuum step lies 0.26 ± 0.05 V from that of the stack with no layer, for an unknown cause. So the zero of these shifts is unsure by about that much, and those from the blank were mostly more negative than the measured ones.", "threshold_shift_of_all_cells_V": {"mean": -0.298, "standard_error": 0.073, "cells": 119, "mean_from_the_stack_with_no_layer": -0.015}, "r2SCAN": {"vacuum_step_hafnia_less_silica_eV": -1.338, "slab_gap_eV": 2.533, "highest_filled_state_shares": {"Si": 0.0, "O": 0.95, "Hf": 0.04, "Mo": 0.0, "Ti": 0.0}, "lowest_empty_state_shares": {"Si": 0.03, "O": 0.36, "Hf": 0.0, "Mo": 0.61, "Ti": 0.0}, "threshold_shift_V": -0.637, "largest_force_left_eV_per_angstrom": 0.102, "dopants": {"Mo": {"effective_coordination_number": 4.18, "oxygen_bond_angstrom": 1.796, "share_of_its_oxygens_on_Si": 0.48, "share_of_its_oxygens_on_Hf": 0.26}, "Ti": {"effective_coordination_number": 5.62, "oxygen_bond_angstrom": 1.961, "share_of_its_oxygens_on_Si": 0.1, "share_of_its_oxygens_on_Hf": 0.8}}, "Si_O_Si_bridges": 40, "oxygens_on_one_Si": 16, "O_O_bonds": 0}, "structure_from_the_learned_potentials": {"cell_angstrom": [10.5, 10.5, 30.0], "elements": "Si Si O O O Si O Si Si O O Si O O Si O O O O O O Si O O Si Si Si Si O O O Si O O O O Si O Si O O O O O Si O O O Si O O Si O Si O O Si O O O Si O Si O O O O O Si O Si O O O O Hf O Hf O Hf O O Hf O Hf Hf O O Hf O O O Hf O Hf O Hf O O O Hf O Hf O Hf Hf O Hf O O O O O O O O O O O O Hf O O O O Hf Hf O O Hf O O O Hf Hf Hf O Hf O O Hf O O O O Mo O O O Mo O O Mo O O O O O O O O O Mo O O Ti O O Ti Mo O O Mo O", "tags": "011011000100011110110110101111011001110111111100100100111010000011000100212111112222122221121212211111221112212111212121221212121222212221112211111111111111111111111111111111", "positions_angstrom": [[5.265, 9.789, 6.067], [7.446, 5.847, 9.076], [4.352, 9.798, 15.251], [4.364, 3.748, 6.472], [8.508, 5.438, 10.204], [1.598, 6.044, 11.707], [2.082, 4.79, 7.122], [4.171, 7.804, 8.08], [0.012, 1.104, 6.794], [8.885, 0.125, 10.763], [4.382, 6.175, 7.8], [0.307, 8.926, 5.802], [2.952, 1.602, 7.277], [0.636, 3.029, 13.513], [9.288, 9.054, 11.008], [4.207, 2.046, 16.064], [6.441, 8.609, 14.118], [5.263, 8.869, 7.444], [10.097, 3.908, 11.374], [1.86, 1.207, 14.713], [6.665, 4.502, 8.592], [5.27, 7.467, 10.751], [1.794, 2.93, 9.01], [0.81, 10.486, 5.906], [0.664, 1.438, 13.588], [8.231, 9.89, 6.039], [5.976, 9.524, 15.386], [6.912, 9.087, 12.652], [2.662, 4.903, 11.298], [3.189, 2.352, 11.804], [0.596, 0.721, 8.292], [5.007, 5.782, 13.439], [0.734, 5.594, 13.01], [3.448, 6.298, 5.431], [4.139, 8.991, 5.141], [8.304, 8.43, 12.141], [3.668, 0.943, 11.16], [7.272, 2.561, 10.214], [2.056, 1.378, 8.61], [6.723, 10.385, 9.324], [9.215, 8.263, 9.622], [9.584, 2.383, 16.683], [6.395, 6.842, 9.782], [4.401, 4.286, 13.154], [10.036, 4.947, 10.122], [5.243, 1.126, 10.988], [1.498, 8.148, 5.011], [10.365, 4.466, 8.599], [10.251, 4.275, 12.978], [6.758, 9.815, 5.38], [2.825, 8.132, 7.222], [6.002, 3.352, 9.481], [8.307, 6.558, 7.892], [2.994, 7.885, 5.614], [4.1, 7.931, 9.7], [2.857, 0.612, 9.782], [3.806, 3.853, 11.71], [8.932, 0.849, 6.431], [2.328, 7.474, 12.003], [9.318, 9.075, 5.113], [3.603, 5.219, 6.692], [0.397, 2.699, 6.683], [4.455, 2.186, 7.078], [5.073, 0.924, 6.241], [4.972, 3.918, 10.572], [0.587, 6.154, 10.443], [5.297, 2.321, 8.477], [10.45, 8.149, 7.221], [1.056, 3.74, 7.792], [5.824, 8.776, 11.495], [9.045, 8.014, 8.05], [8.076, 9.159, 7.472], [2.181, 5.647, 24.929], [2.54, 0.211, 17.254], [9.177, 5.647, 24.926], [8.459, 1.262, 15.44], [9.764, 1.534, 20.415], [3.938, 8.433, 20.806], [7.907, 0.415, 18.932], [7.387, 6.925, 20.922], [9.17, 2.838, 24.985], [2.176, 0.397, 24.935], [0.428, 1.689, 24.563], [0.432, 0.435, 22.979], [0.611, 3.146, 20.549], [9.183, 9.526, 23.466], [9.182, 0.398, 24.937], [0.427, 3.161, 23.177], [3.929, 6.937, 24.561], [2.113, 4.388, 21.342], [4.454, 5.719, 18.413], [5.678, 8.087, 24.988], [7.501, 3.495, 20.488], [5.674, 0.396, 24.922], [0.624, 6.459, 20.774], [7.437, 0.43, 22.979], [2.18, 4.274, 23.458], [0.405, 5.669, 16.71], [1.998, 1.628, 20.921], [3.818, 3.317, 19.628], [9.899, 4.16, 17.743], [5.611, 9.583, 21.384], [9.174, 4.272, 23.459], [7.415, 5.683, 22.979], [1.872, 8.849, 18.092], [4.168, 2.21, 21.082], [8.778, 7.689, 17.613], [5.672, 4.277, 23.462], [2.181, 2.839, 24.986], [0.21, 5.024, 19.471], [2.179, 8.089, 24.987], [0.438, 10.457, 18.75], [3.618, 9.039, 19.025], [9.302, 6.978, 21.256], [7.433, 8.407, 23.176], [0.566, 2.698, 18.575], [5.674, 5.645, 24.94], [9.196, 9.725, 21.39], [3.917, 0.428, 22.974], [9.24, 3.903, 21.402], [5.68, 9.518, 23.458], [5.671, 2.837, 24.986], [0.781, 8.044, 19.536], [3.93, 8.404, 23.168], [5.893, 5.074, 16.122], [3.924, 1.688, 24.555], [4.041, 5.266, 20.372], [3.926, 3.151, 23.161], [5.293, 6.874, 20.912], [7.428, 6.936, 24.563], [0.432, 8.407, 23.166], [0.433, 5.684, 22.974], [7.421, 3.157, 23.167], [0.55, 10.443, 20.789], [0.432, 6.941, 24.557], [2.18, 9.525, 23.46], [3.933, 5.68, 22.977], [7.357, 10.449, 20.795], [8.927, 10.407, 16.884], [8.938, 4.452, 13.877], [7.424, 1.691, 24.557], [9.184, 8.087, 24.989], [1.7, 9.068, 14.097], [2.72, 6.783, 20.699], [7.047, 0.203, 12.526], [7.098, 0.782, 10.675], [7.219, 2.944, 15.179], [7.326, 8.596, 19.687], [2.937, 4.635, 16.421], [9.97, 7.17, 16.311], [9.729, 0.868, 14.034], [6.188, 1.706, 20.699], [3.966, 5.928, 16.641], [7.305, 5.335, 19.862], [6.692, 0.432, 15.298], [1.129, 0.567, 12.314], [9.32, 7.265, 14.757], [4.859, 6.515, 11.987], [2.235, 9.457, 21.413], [0.634, 8.5, 16.456], [0.276, 8.843, 11.549], [2.922, 7.347, 16.987], [7.358, 4.689, 15.164], [8.494, 5.183, 16.482], [3.46, 10.116, 12.111], [7.779, 9.211, 17.921], [4.295, 6.452, 14.729], [6.348, 8.877, 16.83], [9.627, 1.27, 18.362], [3.258, 0.708, 15.754], [8.413, 3.139, 18.775], [6.615, 5.633, 13.708], [1.84, 9.248, 12.449], [5.472, 4.038, 21.385]]}, "structure_after_r2SCAN": {"cell_angstrom": [10.5, 10.5, 30.0], "elements": "Si Si O O O Si O Si Si O O Si O O Si O O O O O O Si O O Si Si Si Si O O O Si O O O O Si O Si O O O O O Si O O O Si O O Si O Si O O Si O O O Si O Si O O O O O Si O Si O O O O Hf O Hf O Hf O O Hf O Hf Hf O O Hf O O O Hf O Hf O Hf O O O Hf O Hf O Hf Hf O Hf O O O O O O O O O O O O Hf O O O O Hf Hf O O Hf O O O Hf Hf Hf O Hf O O Hf O O O O Mo O O O Mo O O Mo O O O O O O O O O Mo O O Ti O O Ti Mo O O Mo O", "tags": "011011000100011110110110101111011001110111111100100100111010000011000100212111112222122221121212211111221112212111212121221212121222212221112211111111111111111111111111111111", "positions_angstrom": [[5.265, 9.789, 6.067], [7.47, 5.831, 9.078], [4.539, 9.705, 15.249], [4.364, 3.748, 6.472], [8.538, 5.427, 10.205], [1.684, 6.019, 11.679], [2.082, 4.79, 7.122], [4.171, 7.804, 8.08], [0.012, 1.104, 6.794], [8.956, 0.12, 10.751], [4.382, 6.175, 7.8], [0.307, 8.926, 5.802], [2.952, 1.602, 7.277], [0.799, 2.99, 13.464], [9.373, 9.056, 10.988], [4.45, 1.915, 16.163], [6.576, 8.53, 14.083], [5.263, 8.869, 7.444], [10.151, 3.897, 11.371], [2.149, 1.198, 14.627], [6.665, 4.502, 8.592], [5.322, 7.454, 10.759], [1.794, 2.928, 9.008], [0.81, 10.486, 5.906], [0.884, 1.402, 13.574], [8.231, 9.89, 6.039], [6.165, 9.42, 15.383], [7.005, 9.07, 12.625], [2.754, 4.889, 11.259], [3.262, 2.328, 11.782], [0.596, 0.721, 8.292], [5.154, 5.716, 13.446], [0.855, 5.554, 12.996], [3.448, 6.298, 5.431], [4.139, 8.991, 5.141], [8.403, 8.424, 12.124], [3.734, 0.92, 11.128], [7.337, 2.546, 10.168], [2.056, 1.378, 8.61], [6.799, 10.379, 9.299], [9.254, 8.253, 9.612], [9.817, 2.247, 16.69], [6.428, 6.832, 9.774], [4.476, 4.254, 13.148], [10.067, 4.942, 10.128], [5.311, 1.097, 10.963], [1.498, 8.148, 5.011], [10.365, 4.466, 8.599], [10.389, 4.23, 12.966], [6.758, 9.815, 5.38], [2.825, 8.132, 7.222], [6.051, 3.324, 9.475], [8.307, 6.558, 7.892], [2.994, 7.885, 5.614], [4.14, 7.918, 9.708], [2.891, 0.613, 9.762], [3.879, 3.829, 11.707], [8.932, 0.849, 6.431], [2.41, 7.445, 11.97], [9.318, 9.075, 5.113], [3.603, 5.219, 6.692], [0.397, 2.699, 6.683], [4.455, 2.186, 7.078], [5.073, 0.924, 6.241], [5.056, 3.893, 10.59], [0.639, 6.132, 10.442], [5.297, 2.321, 8.477], [10.45, 8.149, 7.221], [1.056, 3.74, 7.792], [5.908, 8.764, 11.478], [9.045, 8.014, 8.05], [8.076, 9.159, 7.472], [2.471, 5.462, 24.916], [2.711, 0.059, 17.207], [9.467, 5.462, 24.913], [8.667, 1.152, 15.457], [10.057, 1.366, 20.41], [4.206, 8.262, 20.79], [8.177, 0.251, 18.931], [7.66, 6.76, 20.91], [9.46, 2.653, 24.972], [2.466, 0.212, 24.922], [0.718, 1.504, 24.55], [0.722, 0.25, 22.967], [0.901, 2.974, 20.532], [9.473, 9.341, 23.453], [9.472, 0.213, 24.924], [0.717, 2.976, 23.164], [4.219, 6.752, 24.548], [2.403, 4.208, 21.327], [4.7, 5.565, 18.42], [5.968, 7.902, 24.976], [7.781, 3.326, 20.496], [5.964, 0.211, 24.909], [0.886, 6.306, 20.764], [7.726, 0.245, 22.966], [2.47, 4.089, 23.445], [0.624, 5.506, 16.672], [2.268, 1.446, 20.906], [4.102, 3.135, 19.624], [10.139, 4.018, 17.746], [5.887, 9.4, 21.371], [9.464, 4.087, 23.447], [7.705, 5.498, 22.966], [2.128, 8.695, 18.072], [4.466, 2.029, 21.067], [9.021, 7.548, 17.619], [5.962, 4.092, 23.449], [2.471, 2.654, 24.973], [0.472, 4.877, 19.459], [2.469, 7.904, 24.974], [0.684, 10.301, 18.73], [3.861, 8.919, 19.025], [9.575, 6.82, 21.266], [7.723, 8.222, 23.164], [0.824, 2.546, 18.559], [5.964, 5.46, 24.927], [9.48, 9.556, 21.38], [4.207, 0.243, 22.961], [9.528, 3.732, 21.39], [5.969, 9.333, 23.445], [5.961, 2.652, 24.973], [1.044, 7.921, 19.55], [4.22, 8.218, 23.156], [6.094, 4.994, 16.156], [4.214, 1.502, 24.542], [4.312, 5.091, 20.365], [4.216, 2.966, 23.148], [5.566, 6.699, 20.904], [7.718, 6.751, 24.55], [0.722, 8.222, 23.154], [0.723, 5.499, 22.961], [7.711, 2.972, 23.154], [0.832, 10.261, 20.773], [0.722, 6.756, 24.544], [2.47, 9.34, 23.447], [4.223, 5.495, 22.964], [7.638, 10.266, 20.788], [9.142, 10.266, 16.86], [9.104, 4.389, 13.901], [7.714, 1.506, 24.544], [9.474, 7.902, 24.976], [1.788, 9.059, 14.064], [2.991, 6.614, 20.676], [7.128, 0.186, 12.515], [7.166, 0.768, 10.654], [7.418, 2.845, 15.205], [7.591, 8.436, 19.67], [3.185, 4.48, 16.426], [10.183, 7.012, 16.298], [9.982, 0.802, 14.092], [6.485, 1.531, 20.694], [4.205, 5.78, 16.647], [7.6, 5.165, 19.869], [6.897, 0.319, 15.298], [1.253, 0.549, 12.26], [9.499, 7.158, 14.76], [4.975, 6.5, 12.02], [2.514, 9.274, 21.412], [0.859, 8.325, 16.444], [0.371, 8.843, 11.494], [3.149, 7.193, 17.02], [7.552, 4.586, 15.178], [8.698, 5.062, 16.505], [3.556, 10.077, 12.064], [8.017, 9.069, 17.897], [4.476, 6.372, 14.76], [6.565, 8.737, 16.803], [9.89, 1.118, 18.36], [3.469, 0.63, 15.751], [8.685, 2.967, 18.792], [6.751, 5.489, 13.71], [1.934, 9.22, 12.411], [5.752, 3.859, 21.375]]}, "run_times": ["melt and quench of 2 cells with the learned potential PET-MAD, 64 runs (174 atoms): 2,381 to 6,620 s each on 4 vCPUs (AMD EPYC, Intel Xeon).", "r²SCAN relaxation, 127 runs (174 atoms): 99 to 1,526 s each on 16 vCPUs (AMD EPYC, Intel Xeon).", "HSE06 single point, 4 runs (174 atoms): 614 to 946 s each on 16 vCPUs (AMD EPYC, Intel Xeon)."]}